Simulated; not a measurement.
{"film": "W", "face": "W(110)", "precursor": "WCl5", "co_reactants": ["B2H6"], "about": "A calculated cycle of thermal atomic layer deposition (ALD), in growth on one face of the film itself, so it says nothing of nucleation on another material. Its values are calculated, and use a measurement only where they say so. The precursor and the process may never have been tried, and volatility wasn't calculated. * marks an adsorbed species, (g) a gas and (s) a solid. Formulas show which atoms are joined, and no multiple bonds.", "caveat": "In rev-vdW-DF2's tests of this slab with Cl, CO and an adatom, a finer k-mesh than the energies' moved an energy of adsorption by up to 0.04 eV (2.1%), a wider cell (where the site was the same) by 0.010 eV (0.5%), and more held layers by 0.02 eV (0.8%), where the percentages are of those energies' mean size.", "series": ["Thermal ALD on W(110) with B2H6, in which the metal's precursor changes", "Thermal ALD on W(110) from WCl5, in which the co-reactant changes", "Thermal ALD from WCl5 and B2H6, in which the film or its face changes"], "conditions": "WCl5 at 10 Pa for 2 s, then B2H6 at 100 Pa for 10 s, each followed by 5 s in vacuum. Single BH3 units are in equilibrium with larger molecules, which are taken to land as such units with no barrier.", "method": {"slab": "The slab was cut from the crystal at rev-vdW-DF2's lattice (a = 3.172 Å), and is 6.7 Å thick, with its lowest 50% of atoms held.", "dft": "Plane-wave PAW DFT in our DFT code. Each adsorbed fragment and each step was calculated alone on a slab about 11 to 14 Å wide. Learned potentials proposed poses and paths, and rev-vdW-DF2 gave the structures and the adsorbates' harmonic vibrations. r²SCAN+rVV10, optB88-vdW and RPBE are single points on those. optB88-vdW is close kin to rev-vdW-DF2, so their agreement shows little. RPBE has no dispersion, and can leave a molecule unbound on those structures, which acts as a false barrier to its landing, so its kinetics means little for bulky precursors.", "network": "The steps were listed by rule: the loss of each ligand, the scissions of small fragments, chosen transfers of H and of ligands, and the ways to volatile products. A step outside that list may be faster. A metal complex or silane that any of our cycles doses is taken only in the pose in which it lands, even where a step makes it on the face. Some have a form that is lower by 0.2 to about 2 eV, so such a step can be far too slow.", "rates": "Harmonic transition-state theory, on the adsorbates' own modes less a saddle's lowest, with those under 50 cm⁻¹ raised to that, and ideal gases with their full entropy. There's no tunnelling, and equivalent paths count once. Diffusion and a molecule's landing in its adsorbed state are assumed to have no barrier. An atom joins or leaves a solid, with no barrier, as a bare adatom. On a flat face a lone one usually lies well above the solid, so the last ligand may leave more easily at a real step or island. A metal atom can also do so with one of the face's O, as at a kink, and in a further run with one halogen. Either can give etching, which may or may not be real. Where DFT's layers of a compound film's own elements, or of Al or Zn, gather into islands, atoms also pass straight between those and the solids, which can speed etching as well as growth, though a step's values are a lone adatom's. Other atoms first have to leave theirs.", "simulation": "Our own mean-field rate equations, with 15 sites a nm² and nothing fitted to measurements, ran from the clean face for up to 100 cycles. Residues can go on building up for thousands, so even a growth that isn't marked as still changing may later fall, or stop. By-products never return, one with a metal, Si or B but no C or H leaves no faster than its vapour pressure in that functional allows (where it isn't also a reactant, and the calculated solids and 100 Pa of O2 can make it up; RPBE's is often many powers of ten above the others', and can give false etching), and the face keeps its structure. In a cycle, residues stay on top and block the face, and a solid that their chemical potentials favour is only noted. The precursor was also run by itself, on the steps that all its cycles on this face share, and once more with its metal's carbides, nitrides, oxides and phosphides free to grow and one atomic layer of the film within reach. Any carbon of its own can also become graphite, with no barrier, in a third such run, and in no other. In those three its own O, and its N except on a nitride, are crowded as its other fragments are. No other solid has a surface of its own, so the model can miss the growth of an oxide that ends a real window. The cycles ended sooner only where they repeated exactly, or were very slow to integrate. Any others are marked as still changing if their deposit varied by over 5% plus 0.005 atoms a nm² in the last 30, unless they swing. A swing's mean can depend on the time steps. Si or B that nothing takes up stays adsorbed, so its dose limits itself by assumption. Bare foreign adatoms that are under 1e-20 a site name no solid, unless the face also holds islands of them, or bare carbon chains.", "crowding": "A fragment's binding weakens as in DFT's layers of it, or of one with the same two or more atoms other than H, and steeply beyond the densest, which a small cell can make too sharp for a large ligand. Any other, and NH3, is raised by the layer's spreading pressure times its van der Waals footprint, and if it's volatile by at most its binding. Any attraction in DFT's layers is left out, unless single atoms gather into islands. A gas with a calculated vapour pressure counts as volatile above 1e-4 Pa, a sharp switch that can itself start or stop the growth. Only this cycle's own layers lend their curves, so another cycle on this face may crowd the same fragment differently. A molecule that may lie on top of the layer takes almost no room, so one that evaporates slowly can pile up past a layer. A metal complex's saddle is raised as its reactants are, and any other by the mean of its two sides. There are no hydrogen bonds between unlike species, so NH3 and H2O are hindered too much. In 5678 of our rev-vdW-DF2 calculations of a fragment or a saddle in a layer of another, made after this rule was chosen, the mean rise was 0.52 eV, and 0.80 eV by this rule, whose mean error was 0.50 eV (77% of the rises' mean size). 40% of those layers were of O, CO, Cl or F, and 75% on pure metals. A full layer can jam, since a step's products need their whole size in it, which can give a false lack of growth. Growth can be very sensitive to those sizes: making one residue 7% smaller cut one cycle's a hundredfold, and giving fragments that differ only in H their own sizes, in place of one, moved some onsets by over 200 K, in several functionals alike. The model also assumes that H crowds only H, that bare metal atoms crowd only each other, that a co-reactant's own O, N, halogen, Si, B, Al or Zn species crowd only each other (but for O beside a halide or oxide precursor), and that all the rest crowd each other. In DFT's layers those groups do crowd each other. The assumption stands in for a real layer's defects and for reactions on top of it, so the groups' amounts can add up to more than a real face holds. One further run has a single group. B with one or two H or halogens and no layer of its own is assumed to be crowded as B is, since by its footprint a full layer of B could never leave."}, "checks_against_measurements": ["This model missed our pass mark against published processes (70% of each outcome right, and temperatures within 50 K, better than guessing their median and 75% in order). So did an earlier version, whose cases guided its changes. It ran at its own doses, on flat faces, and is fitted to no case, but wasn't built blind to any. Growth counted, self-limited or not, at any temperature that the paper tried, unless one foreign solid stayed favoured. The figures are rev-vdW-DF2's. Its new cases are too few for a pass. Of 6 processes that grew the metal, it grew it in 3, but all of those are just old cases with one more dose. In 6 that grew an oxide or a nitride, it grew no metal, but nothing else either. For 7 precursors, its temperatures of decomposition were a mean 219 K from the published ones (42% of the absolute temperature; +162 K with its sign), or 120 K (23%; +40 K) if their carbon can become graphite, against 85 K for guessing their median. Many of the published ones are only upper bounds, and one is disputed. On the old cases, which are no test of the changes, it grew the metal in 19 of the 24 that did (RPBE in 4, and rev-vdW-DF2 in 2 if every adsorbate crowds every other), and wrongly in 3 of the 11 that didn't. It was off by 78 K (16%; +58 K) in 18 lowest reported temperatures of growth, against 47 K for guessing, and by 267 K (50%; +255 K) in 8 of decomposition, or 126 K (24%; +37 K) with graphite, against 86 K. Temperatures outside 50 to 650 °C count as those ends, and without graphite 9 of the 15 precursors didn't decompose below 650 °C. Most of the processes that grew the metal burn the ligands of Ru, Rh or Ir, and none confirms the model's growth from a chloride, or of a silicide or an aluminide.", "The model also missed our pass mark on published processes for Co, Cu, Ni, Pt, W and four nitrides, with no silicide or aluminide among them. They were listed beforehand, but the model was then changed after runs on closely related cycles, and a few weren't calculated. In rev-vdW-DF2 it grew the metal in 13 of 15 that did (7 if every adsorbate crowds every other, and 4 in RPBE), though two of those were only a Cu precursor's own decomposition. The count stayed at 13 until more of nitrogen's steps were added, which made it 14, but that came after these results had been seen, so the gain is no test. It grew the metal in just 2 of 12 more that had been set aside as poorer tests. It grew a conducting nitride in 2 of 10 that did, and only from 450 °C. Of 28 that gave an oxide, another nitride or nothing, it wrongly grew the conductor in 11 (4 with that crowding), and nothing in 14. With O₂ or O₃ as the only co-reactant, all 12 processes of Co, Cu, Ni and W really gave oxides, but it gave the metal in 7. It was off by a mean 122 K (23% of the absolute temperature; +89 K with its sign) in 11 lowest reported temperatures of growth, most of all on the nitrides, against 79 K for guessing their median. In 11 temperatures of decomposition, many only bounds and none on Cu or Ni, it was off by 264 K (51%; +264 K), or 135 K (26%; +84 K) with graphite, against 66 K. Those figures count as 650 °C the 2 that didn't grow below that, and the 7 that didn't decompose (1 with graphite).", "Against the tabulated enthalpies of 26 whole reactions of 12 precursors (halides, carbonyls and RuO₄), for each molecule of precursor, the mean absolute error was 1.57 eV (47% of the mean size) in rev-vdW-DF2, 1.59 (47%) in r²SCAN+rVV10, 1.94 (57%) in optB88-vdW and 1.76 (52%) in RPBE. Every one was too far uphill in every method, so the methods' spread doesn't show this error. VASP repeated three of them in all but RPBE, and was a further 0.05 to 0.36 eV uphill (2% to 13% of the error). In rev-vdW-DF2, 93 differences between them of over 0.3 eV (5.1 on average) were 15% off, and 95% had the right sign. So rev-vdW-DF2 missed our pass mark (0.5 eV and 15%). For 3 that burn two precursors' ligands, the mean absolute error was 5.53 eV (8.9% of the mean size) in rev-vdW-DF2, 4.46 (7.1%) in r²SCAN+rVV10, 5.67 (9.1%) in optB88-vdW and 4.88 (7.8%) in RPBE. So rev-vdW-DF2 missed our pass mark (the same).", "Against 15 barriers of small molecules on Ru, Rh, Ir and NiAl, derived from measurements (three are those of functionals that match molecular beams, one of them RPBE), the mean absolute error was 0.41 eV (46% of the mean size) in rev-vdW-DF2, 0.50 (55%) in r²SCAN+rVV10, 0.35 (39%) in optB88-vdW and 0.16 (18%) in RPBE. On average rev-vdW-DF2 put the 7 from the gas 0.56 eV (77%) too low, the 5 splittings on the surface 0.29 eV (31%) too low and the 3 recombinations 0.28 eV (22%) too high. In rev-vdW-DF2, 29 differences between them of over 0.2 eV (0.87 on average) were 58% off, and 86% had the right sign. So rev-vdW-DF2 missed our pass mark (0.2 eV and 25%, with differences under 50% off and 85% right in sign). RPBE met it. Trends between faces are barely tested. No measured case had a halogen, a precursor or a large ligand, or was on Mo or a silicide.", "Against 9 binding energies of H, O and small molecules on Ru, Rh and Ir, derived from measurements, the mean absolute error was 0.33 eV (29% of the mean size) in rev-vdW-DF2, 0.49 (43%) in r²SCAN+rVV10, 0.33 (29%) in optB88-vdW and 0.29 (25%) in RPBE. In rev-vdW-DF2, all of them were too strong. RPBE's error is mostly that of NH₃ and two alkanes, which it binds too weakly or not at all. In rev-vdW-DF2, 7 differences between them of over 0.2 eV (0.61 on average) were 25% off, and 100% had the right sign. So rev-vdW-DF2 missed our pass mark (0.2 eV and 25%, with differences under 50% off and 85% right in sign). Trends between faces are barely tested. No measured case had a halogen, a precursor or a large ligand, or was on Mo or a compound."], "this_network": {"fragments": 21, "steps": {"with a saddle": 20, "with an estimated top": 6, "dropped, since a fragment of theirs falls apart by itself": 1}, "layers": 4}, "how_steps_are_given": "Each functional's list is the reaction energy and the barrier (electronic, in eV), and log10 of the rate constant per second at 200, 300 and 400 °C. All are for the bare face, and count from reactants that lie apart, so crowding changes them. A rate is the constant times each reactant's coverage, and a landing's is for one site at its dose's pressure. The bonds and the prefactor are rev-vdW-DF2's, and the prefactor goes with the electronic barrier at 300 °C. The lists of fastest steps rank only scissions, chosen transfers and desorption, and not additions or most other reverse steps, which may be faster.", "cycle": {"simulation": "rev-vdW-DF2's at 300 °C", "outcome": "self-limited growth", "its last cycle's balance for each W atom, to two figures, without traces but with side reactions, which an endless supply of gas can make huge": "6.2 WCl5(g) + 1.5 B2H6(g) + 0.45 BH3(g) → W(s) + 5.2 WCl4(g) + 3.4 BCl3(g) + 0.086 BHCl2(g) + 5.1 H2(g)", "doubt": "For its gases to leave at 300 °C, the model's crowding has to weaken their binding: WCl4's by at least 3.1 eV. On a real face they may stay, or react in another way.", "route": "One closed route along that cycle's net flows, for one unit of W. Others run beside it, so its net reaction needn't be the balance.", "net": {"reaction": "WCl5(g) + 5/6 B2H6(g) → W(s) + 5/3 BCl3(g) + 5/2 H2(g)", "electronic energy, and free energy at 200, 300 and 400 °C with each gas at 1 bar, in eV": {"rev-vdW-DF2": [-1.62, -3.15, -3.4, -3.66], "r²SCAN+rVV10": [-1.46, -2.99, -3.24, -3.5], "optB88-vdW": [-1.36, -2.89, -3.14, -3.4], "RPBE": [-1.41, -2.94, -3.19, -3.45]}, "agreement": "The functionals agree on the sign at 300 °C, where they differ by up to 0.26 eV, or 8% of its mean size.", "by_other_methods": {"about": "Enthalpy at 298 K, partly from measurement. The gases and the solid's free atoms are in each method, in Gaussians, with rev-vdW-DF2's vibrations. The atoms condense by their elements' measured enthalpies of sublimation (CRC Handbook, 2000), and a compound forms from its elements in rev-vdW-DF2. It has no spin–orbit coupling, whose lowering of a heavy atom would put deposition further downhill. No rate or simulation uses it. Against the tabulated enthalpies of 12 reductions of gaseous halides and oxides by H₂, the mean absolute error was 0.46 eV (20% of the mean size) in ωB97M-V, 0.55 (23%) in ωB97M(2) and 0.35 (15%) in CCSD(T). So ωB97M-V missed our pass mark (0.5 eV and 15%). On the 26 reactions by which the slabs' methods were checked, the mean absolute error was 0.72 eV (21% of the mean size) in ωB97M-V, 0.85 (25%) in ωB97M(2) and 0.32 (9.4%) in CCSD(T). On the 3 that burn ligands, the mean absolute error was 1.68 eV (2.7% of the mean size) in ωB97M-V, 1.68 (2.7%) in ωB97M(2) and 0.32 (2.1%) in CCSD(T) (on the 1 that gave a value). No scored case had Rh or Ir.", "enthalpy_at_25_°C_eV": {"CCSD(T)": -2.51, "ωB97M-V": -2.65, "ωB97M(2)": -2.11}}}, "doses": [{"dose": "WCl5", "sum": "WCl5(g) + 5/3 B* → W(s) + 5/3 BCl3(g)", "steps": [{"step": "WCl5(g) → WCl5*", "rev-vdW-DF2": [-5.7, 0.0, 3.6, 3.6, 3.6], "r²SCAN+rVV10": [-6.14, 0.0, 3.6, 3.6, 3.6], "optB88-vdW": [-5.54, 0.0, 3.6, 3.6, 3.6], "RPBE": [-3.6, 0.0, 3.6, 3.6, 3.6]}, {"step": "WCl5* → WCl4* + Cl*, with no saddle by assumption", "note": "Many starts of WCl5* fell apart as they relaxed on the learned potential PET-MAD, so the simulation lets it split and rejoin with no saddle, beside any path that has one. DFT didn't test that.", "reaction_energy_eV": {"rev-vdW-DF2": -0.87, "r²SCAN+rVV10": -0.96, "optB88-vdW": -0.84, "RPBE": -0.74}}, {"step": "WCl4* → WCl3* + Cl*", "note": "In DFT further bonds parted beyond its top.", "rev-vdW-DF2": [-0.52, 0.02, 12.6, 12.6, 12.6], "r²SCAN+rVV10": [-0.58, 0.0, 12.8, 12.8, 12.8], "optB88-vdW": [-0.53, 0.03, 12.5, 12.5, 12.6], "RPBE": [-0.84, 0.07, 12.1, 12.2, 12.3], "bonds_at_the_saddle": "W–Cl 2.79 Å", "log10_prefactor": 12.8}, {"step": "WCl3* → WCl2* + Cl*", "rev-vdW-DF2": [-0.89, 0.41, 8.5, 9.3, 9.8], "r²SCAN+rVV10": [-1.0, 0.43, 8.3, 9.1, 9.6], "optB88-vdW": [-0.84, 0.41, 8.5, 9.3, 9.8], "RPBE": [-0.68, 0.56, 6.9, 7.9, 8.6], "bonds_at_the_saddle": "W–Cl 2.46 Å", "log10_prefactor": 12.8}, {"step": "WCl2* → WCl* + Cl*", "rev-vdW-DF2": [0.08, 0.74, 5.3, 6.7, 7.7], "r²SCAN+rVV10": [-0.05, 0.8, 4.7, 6.2, 7.3], "optB88-vdW": [0.09, 0.75, 5.3, 6.7, 7.7], "RPBE": [-0.1, 0.79, 4.8, 6.3, 7.3], "bonds_at_the_saddle": "W–Cl 3.09 Å", "log10_prefactor": 13.2}, {"step": "WCl* → W* + Cl*", "rev-vdW-DF2": [-0.03, 0.47, 7.5, 8.4, 9.0], "r²SCAN+rVV10": [-0.03, 0.55, 6.6, 7.6, 8.3], "optB88-vdW": [0.03, 0.49, 7.3, 8.2, 8.8], "RPBE": [0.32, 0.77, 4.3, 5.7, 6.7], "bonds_at_the_saddle": "W–Cl 2.92 Å", "log10_prefactor": 12.5}, {"step": "Cl* + B* → BCl*", "times": "5/3", "rev-vdW-DF2": [0.56, 1.1, 1.4, 3.4, 4.8], "r²SCAN+rVV10": [0.76, 1.31, -0.9, 1.6, 3.3], "optB88-vdW": [0.51, 1.05, 1.8, 3.8, 5.2], "RPBE": [0.29, 0.99, 2.5, 4.4, 5.6], "bonds_at_the_saddle": "B–Cl 2.44 Å", "log10_prefactor": 13.1}, {"step": "BCl* + Cl* → BCl2*", "times": "5/3", "rev-vdW-DF2": [1.19, 1.24, -0.5, 1.8, 3.4], "r²SCAN+rVV10": [1.31, 1.37, -1.9, 0.7, 2.4], "optB88-vdW": [1.2, 1.24, -0.5, 1.8, 3.4], "RPBE": [1.31, 1.36, -1.8, 0.8, 2.5], "bonds_at_the_saddle": "Cl–B 2.23 Å", "log10_prefactor": 12.7}, {"step": "BCl2* + Cl* → BCl3*", "times": "5/3", "rev-vdW-DF2": [0.91, 1.02, 2.1, 4.0, 5.4], "r²SCAN+rVV10": [1.05, 1.16, 0.6, 2.8, 4.3], "optB88-vdW": [0.86, 0.98, 2.6, 4.4, 5.7], "RPBE": [0.81, 0.94, 3.0, 4.8, 6.0], "bonds_at_the_saddle": "Cl–B 2.22 Å", "log10_prefactor": 13.0}, {"step": "BCl3* → BCl3(g)", "times": "5/3", "rev-vdW-DF2": [2.1, 2.1, -5.0, -1.3, 1.3], "r²SCAN+rVV10": [2.39, 2.39, -8.1, -3.8, -0.9], "optB88-vdW": [2.01, 2.01, -4.1, -0.5, 2.0], "RPBE": [0.9, 0.9, 7.8, 9.3, 10.3], "log10_prefactor": 17.1}, {"step": "W* → W(s)", "reaction_energy_eV": {"rev-vdW-DF2": -1.3, "r²SCAN+rVV10": -1.36, "optB88-vdW": -1.22, "RPBE": -1.2}}]}, {"dose": "B2H6", "sum": "5/6 B2H6(g) → 5/2 H2(g) + 5/3 B*", "steps": [{"step": "B2H6(g) → 2 BH3*", "times": "5/6", "rev-vdW-DF2": [-4.27, 0.0, 5.2, 5.1, 5.1], "r²SCAN+rVV10": [-4.78, 0.0, 5.2, 5.1, 5.1], "optB88-vdW": [-3.99, 0.0, 5.2, 5.1, 5.1], "RPBE": [-3.35, 0.0, 5.2, 5.1, 5.1]}, {"step": "BH3* → BH2* + H*", "times": "5/3", "rev-vdW-DF2": [-0.22, 0.4, 10.1, 10.7, 11.2], "r²SCAN+rVV10": [-0.39, 0.34, 10.6, 11.2, 11.6], "optB88-vdW": [-0.18, 0.41, 9.8, 10.5, 11.0], "RPBE": [-0.26, 0.33, 10.7, 11.3, 11.7], "bonds_at_the_saddle": "B–H 1.72 Å", "log10_prefactor": 14.2}, {"step": "BH2* → BH* + H*", "times": "5/3", "rev-vdW-DF2": [-0.02, 0.37, 9.6, 10.2, 10.7], "r²SCAN+rVV10": [-0.06, 0.37, 9.6, 10.2, 10.6], "optB88-vdW": [-0.02, 0.38, 9.5, 10.1, 10.5], "RPBE": [-0.06, 0.34, 9.9, 10.5, 10.9], "bonds_at_the_saddle": "B–H 1.79 Å", "log10_prefactor": 13.5}, {"step": "BH* → B* + H*", "times": "5/3", "rev-vdW-DF2": [0.01, 0.53, 7.6, 8.5, 9.1], "r²SCAN+rVV10": [-0.14, 0.42, 8.7, 9.4, 9.9], "optB88-vdW": [0.07, 0.62, 6.7, 7.7, 8.4], "RPBE": [0.05, 0.58, 7.0, 8.0, 8.7], "bonds_at_the_saddle": "B–H 1.79 Å", "log10_prefactor": 13.1}, {"step": "2 H* → H2*", "times": "5/2", "rev-vdW-DF2": [1.03, 1.07, 2.5, 4.6, 6.0], "r²SCAN+rVV10": [1.21, 1.23, 0.6, 3.0, 4.8], "optB88-vdW": [1.0, 1.05, 2.8, 4.7, 6.1], "RPBE": [1.01, 1.06, 2.7, 4.7, 6.1], "bonds_at_the_saddle": "H–H 1.05 Å", "log10_prefactor": 14.0}, {"step": "H2* → H2(g)", "times": "5/2", "rev-vdW-DF2": [0.43, 0.43, 10.3, 11.0, 11.5], "r²SCAN+rVV10": [0.58, 0.58, 8.8, 9.7, 10.4], "optB88-vdW": [0.37, 0.37, 11.0, 11.5, 11.9], "RPBE": [0.25, 0.25, 12.2, 12.6, 12.8], "log10_prefactor": 14.8}]}]}, "competing_reactions": {"fastest_steps_of_each_reactant_and_ligand": {"WCl5*": [{"step": "WCl5* → WCl4* + Cl*, with no saddle by assumption", "values": "as above"}, {"step": "WCl5* → WCl4* + Cl*", "rev-vdW-DF2": [-0.87, 0.1, 11.7, 11.9, 12.0], "r²SCAN+rVV10": [-0.96, 0.07, 12.1, 12.2, 12.3], "optB88-vdW": [-0.84, 0.11, 11.6, 11.8, 12.0], "RPBE": [-0.74, 11.4, 11.6, 11.8], "bonds_at_the_saddle": "W–Cl 2.78 Å", "log10_prefactor": 12.8}, {"step": "WCl5* + BH2* → WCl4* + BH2Cl*", "note": "Its top isn't a converged saddle, but is held where a learned potential's was.", "rev-vdW-DF2": [-0.05, 9.7, 9.9, 10.1], "r²SCAN+rVV10": [0.03, 0.27, 8.2, 8.7, 9.1], "optB88-vdW": [-0.05, 0.07, 10.2, 10.4, 10.5], "RPBE": [-0.01, 0.02, 10.8, 10.8, 10.9], "log10_prefactor": 11.0}, {"step": "WCl5* → WCl5(g)", "rev-vdW-DF2": [5.7, 5.7, -41.7, -31.3, -24.0], "r²SCAN+rVV10": [6.14, 6.14, -46.4, -35.2, -27.3], "optB88-vdW": [5.54, 5.54, -40.0, -29.9, -22.8], "RPBE": [3.6, 3.6, -19.3, -12.8, -8.3], "log10_prefactor": 18.8}], "BH3*": [{"step": "BH3* → BH2* + H*", "values": "as above"}, {"step": "BH3* + Cl* → BH2* + HCl*", "rev-vdW-DF2": [2.15, 2.32, -8.9, -4.7, -1.7], "r²SCAN+rVV10": [2.25, 2.47, -10.5, -5.9, -2.8], "optB88-vdW": [2.13, 2.31, -8.8, -4.6, -1.6], "RPBE": [1.92, 2.1, -6.6, -2.7, 0.0], "bonds_at_the_saddle": "B–H 1.98 Å, H–Cl 1.38 Å", "log10_prefactor": 15.7}, {"step": "BH3* → BH3(g)", "rev-vdW-DF2": [3.16, 3.16, -16.4, -10.6, -6.5], "r²SCAN+rVV10": [3.47, 3.47, -19.7, -13.3, -8.8], "optB88-vdW": [2.96, 2.96, -14.2, -8.8, -5.0], "RPBE": [2.64, 2.64, -10.9, -6.1, -2.7], "log10_prefactor": 17.2}]}, "the_precursor_alone": {"about": "One dose and purge of the precursor on the clean face at 400 °C, in rev-vdW-DF2's simulation.", "gases_given_off_less_taken_up_per_nm2": {"WCl5(g)": -5.9, "WCl4(g)": 4.0, "Cl2(g)": 1.4}, "left_on_each_nm2": {"Cl*": 10}, "doubt": "For its gases to leave at 400 °C, the model's crowding has to weaken their binding: WCl4's by at least 2.8 eV and Cl2's by at least 3.4 eV. On a real face they may stay, or react in another way.", "one_of_its_routes": "WCl5(g) → WCl4(g) + Cl*", "steps": [{"step": "WCl5(g) → WCl5*", "values": "as above"}, {"step": "WCl5* → WCl4* + Cl*, with no saddle by assumption", "values": "as above"}, {"step": "WCl4* → WCl4(g)", "rev-vdW-DF2": [5.45, 5.45, -38.6, -28.6, -21.7], "r²SCAN+rVV10": [5.6, 5.6, -40.1, -29.9, -22.8], "optB88-vdW": [5.3, 5.3, -36.9, -27.3, -20.5], "RPBE": [3.36, 3.36, -16.3, -10.2, -6.0], "log10_prefactor": 19.3}]}, "by_thermodynamics": {"about": "Each reactant's most favourable overall reaction by itself or with the film, whatever its rate, among the calculated solids and this network's gases, by rev-vdW-DF2's free energy at 300 °C.", "WCl5": "none", "B2H6": {"reaction": "4 W(s) + B2H6(g) → 2 W2B(s) + 3 H2(g)", "electronic energy, and free energy at 200, 300 and 400 °C with each gas at 1 bar, in eV": {"rev-vdW-DF2": [-1.68, -3.09, -3.31, -3.54], "r²SCAN+rVV10": [-1.57, -2.99, -3.21, -3.43], "optB88-vdW": [-1.29, -2.7, -2.92, -3.15], "RPBE": [-1.29, -2.71, -2.93, -3.15]}, "agreement": "The functionals agree on the sign at 300 °C, where they differ by up to 0.39 eV, or 13% of its mean size."}}, "decomposition_in_the_gas": {"method": "Single points in Gaussian bases in our DFT code, on PBE0-D3(BJ) structures, for the single steps that a search with the learned potential OrbMol-v2 found likeliest. Saddles have transition-state theory's rates, and bonds that break without one a ceiling, from rejoining at every collision. The rates are for 10 Pa of the vapour in 100 Pa of N2, and are forward ones alone, so less is lost where the products rejoin. Surfaces, chains and routes of several steps aren't counted, and can be far faster. Against 5 measured rates of silanes' and aluminium alkyls' eliminations at high pressure, the rates were off by a mean factor of 18.1 in ωB97M-V, 19.8 in PBE0-D3(BJ) and 86.0 in r²SCAN-D4. As free-energy barriers, in ωB97M-V, 8 differences between them of over 0.2 eV (0.68 on average) were 29% off, and 100% had the right sign. So ωB97M-V missed our pass mark (tenfold, with differences under 50% off and 85% right in sign). No transition metal's rate was checked, nor the slowing at low pressure. These rates aren't in the simulation.", "WCl5": {"fastest_at_400_°C": "WCl5 → WCl4 + Cl", "log10 of a ceiling on the calculated channels' forward rate per second at 200, 300 and 400 °C": {"ωB97M-V": [-11.3, -6.5, -3.4], "PBE0-D3(BJ)": [-12.7, -7.7, -4.2], "r²SCAN-D4": [-14.1, -8.8, -5.2], "ωB97M(2)": [-12.9, -7.8, -4.4], "CCSD(T)": [-11.7, -6.9, -3.6]}}, "B2H6": {"fastest_at_400_°C": "BH3 → BH + H2", "doubts": ["These are the rates of the route through single BH3 alone, and neither the vapour's rate nor a ceiling on it: at 300 °C it's mostly oligomers, which may decompose far faster by themselves.", "The splitting of B2H6 isn't counted as decomposition. In ωB97M-V, under 0.1% of the formula units in 10 Pa are single BH3 at 100 °C, and 12.3% at 400 °C. The total lacks their reactions with each other, and the oligomers' own channels."], "log10 of the calculated channels' forward rate per second at 200, 300 and 400 °C": {"ωB97M-V": [-31.9, -23.5, -17.6], "PBE0-D3(BJ)": [-34.6, -25.7, -19.4], "r²SCAN-D4": [-33.9, -25.1, -19.0], "ωB97M(2)": [-32.9, -24.3, -18.2], "CCSD(T)": [-30.6, -22.4, -16.6]}}}}, "simulated_growth": {"about": "Simulated every 25 °C. Growth is the metal's atoms a nm² in the last cycle, and counts from 0.15. It's unlimited, as in chemical vapour deposition, if it's over 30 or if a dose of the precursor by itself still deposits over a quarter as much after 200 to 1,900 s of it, on the shared steps, which lack any traps or routes that this cycle's add. That deposit may then still be changing, by tenfold or more. What one reactant deposits otherwise is named at about that share, and etching is a net loss of the metal. Such rates assume an endless supply of gas. Self-limited growth needn't be saturated, since the cycle may clear the residues that stop a reactant by itself. A window is where growth is self-limited, the metal's share of the deposit is within 9 at.% of the film's, the precursor doesn't go on depositing with its residues, and no foreign solid is named. One is named only if it's favoured at the end of every dose (in unlimited growth, of the precursor's), among the elements and the incomplete set of compounds, nearly all binary, that were calculated. The face also has to hold over one atom a nm² of each of its foreign elements, even if only in whole ligands, so a solid may be favoured within a window too. Of several, the one that gains most for each of its atoms is named, though another may be more stable. Where the cycles swing, and no solid passes that test in all of them, one that passes it in over half of them is named. All four functionals put every checked deposition from a halide, a carbonyl or RuO4 too far uphill, by about half of its enthalpy's mean size, so a lack of growth, or etching, may be false even where they agree.", "doubt": "WCl4 leaves as fast as its vapour pressure in the model allows at 125 to 175 °C in rev-vdW-DF2; 75 to 125 °C in r²SCAN+rVV10; 150 to 200 °C in optB88-vdW. That rate is an upper bound, and the pressure can be several powers of ten off, so any etching, onset or end of growth there is unsure. Whether rev-vdW-DF2 has a window rests on which adsorbates are assumed to crowd each other.", "rev-vdW-DF2": {"outcomes": {"50 °C": "no growth of W, with solid WB2 favoured", "75 to 125 °C": "self-limited growth, with solid WB favoured", "150 °C": "self-limited growth, with solid W2B favoured", "175 to 650 °C": "self-limited growth"}, "°C": [100, 150, 200, 250, 300, 350, 400], "W in a cycle": [1.3, 5.3, 4.7, 4.7, 7.8, 12, 14], "W from the precursor alone": [0, 0, 0, 0, 0, 0, 0], "earlier_cycles_that_did_grow_where_the_last_doesn't,_if_ten_or_more": {"50 °C": 13}, "at_50_°C_where_the_cycles_give_no_growth": {"left_on_each_nm2": {"BCl*": 13, "H*": 13, "BCl2*": 11, "WCl5*": 3.6}, "most_limiting_step": "BH3(g) → BH3*, in the dose and purge of B2H6. Its barrier on the bare face is 0.00 eV. Made ten times faster both ways, it raises the growth a few cycles later from 0.016 to 0.071, the most of 10 tried that pile up no residue. Over the last 20 of 200 more cycles the mean growth is 0.12 with that haste, and 0.015 without."}}, "r²SCAN+rVV10": {"outcomes": {"50 °C": "no growth of W, with solid WB2 favoured", "125 to 225 °C": "no growth of W", "250 to 650 °C": "self-limited growth"}, "°C": [100, 150, 200, 250, 300, 350, 400], "W in a cycle": [0.077, 0.1, 0, 0.24, 4.1, 6.2, 7.5], "W from the precursor alone": [0, 0, 0, 0, 0, 0, 0], "earlier_cycles_that_did_grow_where_the_last_doesn't,_if_ten_or_more": {"50 °C": 17}, "where_the_layer_swings_from_cycle_to_cycle_so_that_the_last_ones'_mean_is_given": "125 °C", "at_225_°C_where_the_cycles_give_no_growth": {"left_on_each_nm2": {"B*": 18, "Cl*": 8.8, "H*": 7.7, "BCl*": 6.4}, "most_limiting_step": "WCl5* + B* → WCl4* + BCl*, in the dose and purge of WCl5. Its barrier on the bare face is 0.50 eV. Made ten times faster both ways, it raises the growth a few cycles later from 0.0013 to 0.5, the most of 16 tried that pile up no residue. Over the last 20 of 200 more cycles the mean growth is 0.5 with that haste, and 0.0013 without."}}, "optB88-vdW": {"outcomes": {"50 °C": "no growth of W, with solid WB2 favoured", "75 to 100 °C": "self-limited growth, with solid WB favoured", "125 to 150 °C": "self-limited growth, with solid W2B favoured", "175 to 650 °C": "self-limited growth"}, "°C": [100, 150, 200, 250, 300, 350, 400], "W in a cycle": [3.2, 6.1, 13, 11, 10, 12, 14], "W from the precursor alone": [0.0057, 0.015, 0, 0, 0, 0, 0], "at_50_°C_where_the_cycles_give_no_growth": {"left_on_each_nm2": {"BCl*": 22, "H*": 12, "WCl5*": 3.3, "BCl2*": 1.6}, "most_limiting_step": "BH3(g) → BH3*, in the dose and purge of B2H6. Its barrier on the bare face is 0.00 eV. Made ten times faster both ways, it raises the growth a few cycles later from 0.12 to 0.25, the most of 12 tried that pile up no residue. Over the last 20 of 200 more cycles the mean growth is 0.25 with that haste, and 0.12 without."}}, "RPBE": {"outcomes": {"50 to 225 °C": "no growth of W", "250 to 500 °C": "self-limited growth", "525 to 650 °C": "etching"}, "°C": [100, 150, 200, 250, 300, 350, 400], "W in a cycle": [0, 0, 0, 0.2, 3.3, 6.5, 10], "W from the precursor alone": [0, 0, 0, 0, 0, -0.014, -0.4], "at_225_°C_where_the_cycles_give_no_growth": {"left_on_each_nm2": {"B*": 24, "Cl*": 5.3}, "most_limiting_step": "Cl* + B* → BCl*, in the dose and purge of WCl5. Its barrier on the bare face is 0.99 eV. Made ten times faster both ways, it raises the growth a few cycles later from 0.0091 to 0.24, the most of 20 tried that pile up no residue. Over the last 20 of 200 more cycles the mean growth is 0.24 with that haste, and 0.0091 without."}}, "rev-vdW-DF2, if every adsorbate crowds every other": {"50 to 200 °C": "no growth of W, with solid WB favoured", "225 to 275 °C": "no growth of W, with solid WB2 favoured", "300 to 325 °C": "no growth of W, with solid WB4 favoured", "350 to 400 °C": "no growth of W, with solid B favoured", "425 to 500 °C": "self-limited growth", "525 °C": "no growth of W, with solid B favoured", "550 to 575 °C": "no growth of W, with solid WB2 favoured", "600 °C": "no growth of W, with solid WB4 favoured", "625 to 650 °C": "no growth of W, with solid B favoured"}, "rev-vdW-DF2, if a metal atom can join or leave the film with one halogen, as at a kink": {"50 °C": "no growth of W, with solid WB2 favoured", "75 to 125 °C": "self-limited growth, with solid WB favoured", "150 °C": "self-limited growth, with solid W2B favoured", "175 to 650 °C": "self-limited growth"}}, "one_simulated_cycle": {"about": "Cycle 3 of rev-vdW-DF2's simulation at 300 °C, on each nm². Only the largest amounts are given.", "doses": [{"dose": "WCl5", "gases_given_off_less_taken_up": {"WCl5(g)": -49, "WCl4(g)": 41, "BCl3(g)": 24, "Cl2(g)": 0.037}, "left_after_its_purge": {"Cl*": 10, "BCl3*": 0.59}}, {"dose": "B2H6", "gases_given_off_less_taken_up": {"H2(g)": 40, "B2H6(g)": -12, "BH3(g)": -3.5, "BCl3(g)": 1.9, "BHCl2(g)": 0.67, "BH2Cl(g)": 0.018}, "left_after_its_purge": {"B*": 25, "Cl*": 5.3}}]}, "simulated_window_up_to_400_°C": {"rev-vdW-DF2": "175 to 400 °C", "r²SCAN+rVV10": "250 to 400 °C", "optB88-vdW": "175 to 400 °C", "RPBE": "250 to 400 °C", "agreement": "All have one, and share 250 to 400 °C.", "rev-vdW-DF2, if every adsorbate crowds every other": "none", "rev-vdW-DF2, if a metal atom can join or leave the film with one halogen, as at a kink": "175 to 400 °C", "caveat": "Within rev-vdW-DF2's window, a long dose of the precursor by itself favours solid WCl3. It might go on decomposing on that solid, which the model can't show, so a real window may end far lower.", "solids_within_a_cycle": "At 300 °C rev-vdW-DF2 favours solid WCl3 after WCl5, by 0.13 eV an atom; and B after B2H6, by 2.45 eV an atom. The model keeps such atoms on top, for another dose to remove, so a real film may be less pure, or that solid.", "self-limited growth, without the window's other conditions": {"rev-vdW-DF2": "75 to 400 °C", "r²SCAN+rVV10": "250 to 400 °C", "optB88-vdW": "75 to 400 °C", "RPBE": "250 to 400 °C"}}}